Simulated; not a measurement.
{"formula": "InTe", "space_group": "R-3m", "property": "point defect", "of": {"defect": "As on Te's site"}, "method": {"name": "r²SCAN+rVV10 supercell at one k-point, searched from several starting structures in PBEsol, corrected for its size, and set against HSE06's band edges", "program": "VASP 6.6.1, with our DFT code for the band edges and the permittivity, and pydefect 0.10.1 for the correction", "known_error": "Twenty-four acceptors' levels were 0.26 eV from measured ones on average, and mostly too deep; formation energies were 0.5 eV off for Schottky and Frenkel pairs, nearly all in halides, and a like calculation of neutral oxygen vacancies was 0.8 eV off."}, "notes": ["Charges from +1 to −1 were calculated, in a supercell of 48 atoms whose images lie 12.7 Å apart. There, at one mean-value k-point, away from Γ, VASP relaxed eight defect structures with PBEsol, and then, with r²SCAN+rVV10, the best at each charge that the defect held. A relaxation stops, often at its first step in the second functional, once it is predicted to gain under 4 meV more in the first or 8 meV in the second, and that gain is counted. One that runs out of steps may have up to 50 meV left. The size correction (after Kumagai and Oba) uses a static permittivity of 8.7 to 11.7 by axis.", "Only the nearest neighbours are listed, so longer bonds may be left out.", "The remaining notes are on the crystal's structure and ground state.", "Without spin–orbit coupling, a narrow gap in r²SCAN+rVV10 of a compound of Sb, Te, Hg or Tl can be too wide as well as too narrow."], "values": {"host_band_gap_eV": 0.96, "stable_charges": [0, -1], "transition_levels": [{"charges": "0/-1", "above_valence_band_eV": 0.03, "below_conduction_band_eV": 0.93, "kind": "shallow acceptor"}], "formation_energy_with_fermi_level_at_valence_band_top_eV": {"0": 0.87, "-1": 0.89}, "formation_energy_with_fermi_level_in_mid_gap_eV": 0.41, "growth_for_these_energies": {"favours_the_defect": "most", "chemical_potentials_from_elements_at_0_K_eV": {"As": -0.22, "Te": -0.37}, "in_equilibrium_with": ["solid InAs from the Materials Project"]}}, "structure": {"cell": {"a": 4.317, "c": 26.71}, "sites": [["In", "6c", 0, 0, 0.052], ["Te", "6c", 0, 0, 0.2298]], "relaxed_in": "r²SCAN+rVV10", "starting_structure": "a calculated one from the Alexandria database"}, "ground_state": {"method": "r²SCAN+rVV10", "program": "our DFT code", "energy_above_hull_meV_per_atom": 0, "magnetic_order": "none"}, "notes_on_the_results": {"notes": ["Aligned by the mean electrostatic potential, HSE06's valence-band top lies 0.15 eV below r²SCAN+rVV10's, and its conduction-band bottom 0.21 eV above r²SCAN+rVV10's, whose gap is 0.59 eV with the supercell's settings. These values leave out spin–orbit coupling, which narrows the ground state's gap by 0.10 eV. Unless it is said below, a deep level stays put while those edges move, so its depth changes by that edge's shift.", "The level (0/−1) is shallow: no deeper state of its hole was found by a search that began in PBEsol, and a hydrogen-like model with a calculated band mass of 0.23 free-electron masses binds it by roughly 0.028 eV.", "At a charge of −1, it has 3 In at 2.64 Å, where Te had 3 In at 2.85 Å.", "With the Fermi level less than 0.06 eV below the conduction-band bottom its energy is below zero, so it would form until it had pushed the Fermi level back."]}, "run_times": {"this_property": ["Our DFT code, r²SCAN single point, 2 runs (4 atoms): 5 s (81 k-points) and 7 s (338 k-points) on 4 vCPUs (AMD EPYC).", "Our DFT code, r²SCAN single point with band energies, 2 runs (4 atoms, 196 k-points): 7 s (bands at 9 k-points) and 9 s (bands at 88 k-points) on 4 vCPUs (AMD EPYC).", "Our DFT code, HSE06 single point with band energies (4 atoms, 100 k-points, bands at 2 k-points): 6.8 min on 16 vCPUs (AMD EPYC).", "Our DFT code, r²SCAN single point with band energies (4 atoms, 196 k-points, bands at 4 k-points): 7 s on 4 vCPUs (AMD EPYC).", "Our DFT code, r²SCAN DFPT Γ-point phonons, permittivity and Born charges with their ground state (4 atoms, 338 k-points, further k-points of its own for the field's response): 43 s on 16 vCPUs (AMD EPYC).", "pydefect, finite-size charge corrections, 7 runs: 2 s each on 4 vCPUs (AMD EPYC), summing to 14 s.", "Its runs, timed or not, include those on the perfect crystal, and any on an element, but not those behind its hull of competing phases."]}}